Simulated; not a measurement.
{"formula": "La2ZnSn2", "space_group": "C2/m", "property": "orbital make-up of the electronic states", "method": {"name": "r²SCAN, with Löwdin's projections of the states", "program": "our DFT code", "known_error": "In our tests on 61 crystals, our DFT code and VASP agreed within 0.05 eV on a centre and 1 point on a share nine times in ten, but another choice of orbitals often changes a share by 10 to 60% of itself, and typically moves a centre by 0.1 eV, or by 0.3 for an early metal's d and 0.7 for a metal's p."}, "notes": ["Our DFT code projects the states on free atoms' orbitals, made orthogonal by Löwdin's method, and our own script averages over energy, so counts and shares are approximate.", "A shell's centre is the mean energy of the middle 80% of its filled states, over all its element's atoms, and its marks are the means around their 10% and 90% points. Its count includes its share of the bonds, so a formally empty shell has one too.", "In our tests against measurement (in arXiv:1505.05245 and arXiv:2007.11150), r²SCAN put the d states of Zn and Cd 1.6 to 3.2 eV too high.", "Energies are from the Fermi level, and states are counted down to −12 eV, or −17 for La 5d, Zn 3d, Sn 5s and Sn 5p. A shell may have gaps between its marks, so its centre is a mean and needn't be a level. Weight in a distant band can pull a mark far out, and the centre too.", "Densities of states are of both spins, and are converged to about 5%, except beside narrow peaks and in dips. Those at the Fermi level are averaged over about 0.1 eV, so beside a steep edge they take in its tail.", "The rest of the states lies in shells that aren't named, such as most elements' outer s, or in no orbital, as between the atoms. Most metals' empty p shells aren't projected on, so their neighbours' counts and shares take in part of that weight.", "The d shell of La is wide enough to take in part of the neighbours' states, so its weight in the filled states and at the Fermi level can be too high.", "The f shell of La is empty in the free atom, so its count is mixed in from other states, and its weight in the filled states and at the Fermi level depends much on the projection.", "These states are calculated without spin–orbit coupling, which would split Sn 5p."], "values": {"filled_shells": {"La 5d": {"electrons_per_atom": 2.3, "centre_eV": -1.9, "lower_mark_eV": -6.2, "upper_mark_eV": -0.5}, "La 4f": {"electrons_per_atom": 0.1, "centre_eV": -1.42, "lower_mark_eV": -4.5, "upper_mark_eV": -0.3}, "Zn 3d": {"electrons_per_atom": 9.9, "centre_eV": -7.46, "lower_mark_eV": -7.7, "upper_mark_eV": -7.2}, "Sn 5s": {"electrons_per_atom": 1.4, "centre_eV": -7.49, "lower_mark_eV": -8.9, "upper_mark_eV": -4.4}, "Sn 5p": {"electrons_per_atom": 3.0, "centre_eV": -2.21, "lower_mark_eV": -5.0, "upper_mark_eV": -0.9}}, "states_at_the_fermi_level_per_eV_per_atom": 0.19, "mean_states_per_eV_per_atom_in_ranges_from_the_fermi_level": {"−1.5 to 0 eV": 0.58, "−0.3 to 0 eV": 0.18, "0 to 0.3 eV": 0.4, "0 to 1.5 eV": 0.74}, "shares_at_the_fermi_level_percent": {"La 5d": 63, "Sn 5p": 20, "La 4f": 8, "Sn 5s": 1, "the rest": 8}, "states_at_the_fermi_level_per_eV_per_atom_of_its_element": {"La 5d": 0.3, "La 4f": 0.036, "Zn 3d": 0.005, "Sn 5s": 0.006, "Sn 5p": 0.095}}, "structure": {"cell": {"a": 12.041, "b": 4.692, "c": 11.76, "beta": 120.63}, "sites": [["La", "4i", 0.0613, 0, 0.3535], ["La", "4i", 0.1895, 0, 0.0759], ["Zn", "4i", 0.2238, 0, 0.7255], ["Sn", "4i", 0.3625, 0, 0.4153], ["Sn", "4i", 0.4896, 0, 0.8703]], "relaxed_in": "r²SCAN", "starting_structure": "a calculated one from the Alexandria database"}, "ground_state": {"method": "r²SCAN", "program": "our DFT code", "energy_above_hull_meV_per_atom": 55, "magnetic_order": "none"}, "notes_on_the_results": {"notes": ["Within 1.5 eV of the Fermi level the density of states, per eV and atom and averaged over about 0.1 eV, is highest (1.89) at the upper end of that range. Within 1.5 eV of the Fermi level it is lowest (0.16) at −0.10 eV."]}, "run_times": {"this_property": ["Our DFT code, r²SCAN single point with density of states (10 atoms, 8×8×8 k-mesh, 15×15×15 k-mesh for the density of states): 2.4 min on 16 vCPUs (Intel Xeon)."]}}